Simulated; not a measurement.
{"material": "amorphous Ge₂₈Se₃₇S₃₅", "family": "infrared chalcogenide glasses", "design": {"base": "Se", "second": "Ge", "second_percent": 28, "third": "S", "third_percent": 35, "fourth": null, "fourth_percent": 0}, "nominal_atomic_percent": {"Ge": 28.0, "S": 35.0, "Se": 37.0}, "method": "One cell of this glass, which learned potentials quenched from the melt and DFT then relaxed. One cell's values scatter about the glass's. The melts were cooled under a load, which was chosen to bring six trial glasses near their measured densities. So fast a quench leaves more disorder than a real glass has, and the composition may really crystallise or unmix. VASP then calculated the cells in r²SCAN+rVV10 at one k-point, without spin. A cell counts as relaxed if no force is over 0.15 eV/Å. A learned potential proposes how the ions follow a strain or a field, and directions in which it slides are pinned. That can leave one cell's modulus a fifth too high. The moduli are Voigt's averages, an upper bound. Neighbours are counted within 0.4 Å of the sum of their covalent radii but not across four-membered rings, and their means are over the atoms. The mean bond length averages each kind of bond's median. The formation energy is from the elements' crystals and molecules, whose runs had their own cutoff and k-meshes, with no correction. The electrons' responses are plain r²SCAN's. The spectrum is of independent electrons on a finer mesh, with the empty bands raised by HSE06's shift. Tauc's line is fitted where α is 100,000 to 400,000 per cm. The index is at 1550 nm, from that spectrum alone. The index leaves out the defects' absorption, below the Tauc gap or under 0.25 eV in r²SCAN. A nearly gapless cell's index can be a fifth from the others'.", "check_against_measurements": {"summary": "Against measurements on chalcogenide films and glasses, this method's mean error, and its root-mean-square error in a change, were: density 3% low and 4% (32 cases, and 1 with no value); Young's modulus 14% low and 20% (32 cases); index 7% high and 11% (18 cases); dielectric constant κ 4% high and 24% (8 cases, and 2 with no value); Tauc gap 22% low and 29% (27 cases). Over amorphous materials of all sorts, they were 1% high and 2% for 50 bond lengths, and 1% high and 13% for 53 coordination numbers. Between like materials the Tauc gap did no better than predicting no change. There were too few cases to judge dielectric constant κ. No formation energy or thermal conductivity was compared.", "properties": {"density": {"bar": "met", "least_change_taken_as_resolved": "10%"}, "Young's modulus": {"bar": "missed, with an error in a change of 20%, against a bar of 13% and 44% for predicting no change", "least_change_taken_as_resolved": "22%"}, "refractive index": {"bar": "missed, with an error in a change of 11%, against a bar of 3.5% and 22% for predicting no change", "least_change_taken_as_resolved": "13%"}, "mean bond length": {"bar": "missed, with an error in a change of 2.7% among films, against a bar of 2% and 22% for predicting no change", "least_change_taken_as_resolved": "4%"}, "mean coordination number": {"bar": "missed, with an error in a change of 13% (15% among films), against a bar of 10% and 69% for predicting no change", "least_change_taken_as_resolved": "17%"}}, "failed": {"Tauc gap, between like materials": "an error in a change of 29%, against a bar of 9% and 24% for predicting no change"}}, "atoms_in_the_cell": {"Ge": 28, "S": 35, "Se": 37}, "density_g_per_cm3": 3.358, "youngs_modulus_gpa": 14.949, "mean_coordination": 2.56, "mean_bond_length_angstrom": 2.296, "formation_energy_ev_per_atom": -0.199, "static_dielectric_constant": 7.183, "refractive_index": 2.235, "tauc_gap_ev": 1.532, "bulk_modulus_gpa": 11.843, "shear_modulus_gpa": 5.796, "electronic_dielectric_constant": 4.976, "hse06_gap_between_levels_at_gamma_ev": 1.866, "failures": [], "structure_from_the_learned_potential": {"cubic_cell_side_angstrom": 14.43, "positions_angstrom": {"Ge": [[13.612, 10.041, 2.606], [9.413, 4.224, 3.585], [2.662, 0.142, 5.436], [3.755, 5.845, 9.855], [9.509, 13.287, 10.594], [2.729, 8.453, 11.99], [1.599, 1.622, 8.336], [12.175, 6.078, 7.814], [10.207, 13.197, 7.279], [1.481, 13.258, 13.356], [14.243, 10.317, 11.76], [3.778, 1.843, 13.871], [12.858, 2.837, 8.521], [11.296, 12.447, 1.461], [5.305, 12.06, 5.476], [1.894, 4.22, 1.155], [9.567, 3.829, 7.087], [11.48, 11.763, 4.941], [6.874, 12.983, 8.497], [6.771, 9.771, 3.5], [1.555, 0.878, 1.949], [7.183, 0.65, 14.326], [0.814, 6.99, 2.657], [4.525, 12.682, 12.957], [9.78, 1.434, 1.363], [6.009, 7.488, 12.023], [7.709, 6.581, 3.37], [12.82, 8.595, 9.212]], "S": [[2.946, 11.937, 14.375], [7.051, 7.323, 1.374], [2.407, 3.533, 13.52], [0.662, 5.993, 0.66], [13.221, 6.988, 3.615], [7.382, 3.388, 7.304], [12.314, 8.254, 2.264], [0.361, 0.288, 0.131], [12.647, 6.501, 9.967], [9.972, 5.994, 7.371], [13.362, 4.412, 6.994], [6.757, 5.472, 12.624], [0.059, 12.584, 11.805], [5.11, 6.113, 6.651], [6.997, 8.039, 4.891], [6.097, 0.023, 10.01], [11.227, 13.631, 9.211], [9.911, 6.382, 3.596], [10.305, 11.301, 3.088], [10.29, 2.944, 5.155], [7.172, 4.429, 3.592], [5.003, 11.208, 11.335], [4.402, 8.105, 13.431], [13.646, 3.108, 10.543], [7.302, 11.631, 4.58], [13.29, 11.512, 0.964], [11.214, 9.82, 10.164], [5.3, 11.667, 7.689], [5.31, 7.511, 9.92], [7.769, 8.908, 12.111], [10.327, 3.564, 1.672], [0.649, 2.85, 2.401], [1.994, 6.588, 11.037], [6.536, 12.954, 13.837], [0.251, 9.796, 9.63]], "Se": [[3.187, 0.184, 12.121], [2.634, 2.35, 6.305], [1.569, 3.225, 10.125], [3.754, 5.026, 2.388], [11.485, 14.057, 5.491], [8.1, 14.218, 6.903], [6.684, 5.419, 7.969], [4.579, 10.053, 2.685], [1.125, 13.855, 3.723], [3.113, 10.416, 10.573], [8.208, 11.501, 9.766], [8.071, 0.834, 10.551], [1.395, 9.269, 2.41], [4.333, 3.644, 10.281], [13.68, 10.938, 4.78], [12.084, 9.398, 12.148], [8.098, 9.265, 1.597], [2.763, 14.026, 8.903], [4.959, 14.32, 4.869], [10.525, 2.529, 8.789], [10.303, 10.877, 6.787], [1.905, 12.945, 7.015], [12.812, 8.168, 6.902], [13.878, 0.891, 7.668], [0.937, 9.081, 13.401], [3.895, 0.945, 1.585], [2.336, 5.843, 4.069], [11.764, 0.279, 1.969], [5.959, 2.365, 13.258], [8.711, 5.655, 11.625], [9.729, 11.984, 14.172], [3.054, 5.872, 7.564], [3.674, 10.479, 4.82], [9.279, 1.302, 13.49], [7.688, 0.691, 2.225], [9.368, 7.55, 12.825], [11.012, 12.776, 12.356]]}}, "structure_relaxed_by_dft": {"cubic_cell_side_angstrom": 14.431, "positions_angstrom": {"Ge": [[13.621, 10.054, 2.628], [9.418, 4.239, 3.598], [2.699, 0.167, 5.42], [3.747, 5.807, 9.898], [9.447, 13.288, 10.638], [2.722, 8.462, 11.998], [1.594, 1.588, 8.339], [12.143, 6.057, 7.779], [10.221, 13.211, 7.34], [1.474, 13.26, 13.316], [14.208, 10.316, 11.751], [3.81, 1.863, 13.835], [12.863, 2.813, 8.474], [11.319, 12.466, 1.5], [5.333, 12.118, 5.426], [1.952, 4.212, 1.183], [9.531, 3.807, 7.074], [11.49, 11.77, 4.984], [6.852, 13.025, 8.475], [6.782, 9.791, 3.483], [1.569, 0.873, 1.924], [7.195, 0.633, 14.31], [0.854, 7.005, 2.642], [4.535, 12.69, 12.912], [9.779, 1.435, 1.38], [5.995, 7.496, 12.031], [7.72, 6.617, 3.447], [12.785, 8.578, 9.196]], "S": [[2.941, 11.916, 14.307], [7.042, 7.298, 1.431], [2.478, 3.591, 13.52], [0.761, 6.02, 0.644], [13.237, 6.971, 3.583], [7.362, 3.357, 7.381], [12.32, 8.263, 2.284], [0.363, 0.297, 0.11], [12.6, 6.479, 9.945], [9.934, 5.979, 7.345], [13.363, 4.403, 6.959], [6.776, 5.492, 12.658], [0.019, 12.599, 11.783], [5.05, 6.124, 6.662], [7.024, 8.111, 4.95], [6.07, 0.068, 9.995], [11.217, 13.629, 9.301], [9.935, 6.403, 3.604], [10.345, 11.281, 3.113], [10.296, 2.929, 5.14], [7.181, 4.465, 3.733], [4.989, 11.205, 11.284], [4.381, 8.132, 13.458], [13.595, 3.046, 10.521], [7.333, 11.683, 4.522], [13.321, 11.551, 0.99], [11.195, 9.833, 10.164], [5.305, 11.686, 7.635], [5.274, 7.513, 9.93], [7.763, 8.926, 12.031], [10.291, 3.584, 1.659], [0.682, 2.85, 2.424], [1.966, 6.6, 11.048], [6.565, 12.937, 13.782], [0.234, 9.766, 9.63]], "Se": [[3.186, 0.17, 12.087], [2.681, 2.36, 6.338], [1.53, 3.169, 10.149], [3.793, 4.994, 2.462], [11.487, 14.065, 5.532], [8.132, 14.248, 6.914], [6.656, 5.427, 7.937], [4.596, 10.07, 2.651], [1.132, 13.872, 3.722], [3.08, 10.408, 10.568], [8.177, 11.515, 9.744], [8.054, 0.854, 10.528], [1.416, 9.3, 2.436], [4.331, 3.627, 10.396], [13.688, 10.933, 4.814], [12.05, 9.364, 12.136], [8.076, 9.254, 1.558], [2.747, 13.974, 8.889], [5.0, 14.383, 4.828], [10.531, 2.486, 8.739], [10.305, 10.889, 6.835], [1.96, 12.915, 6.952], [12.767, 8.158, 6.869], [13.893, 0.876, 7.6], [0.917, 9.105, 13.404], [3.911, 0.927, 1.544], [2.345, 5.853, 4.096], [11.769, 0.297, 2.034], [5.993, 2.349, 13.208], [8.729, 5.668, 11.65], [9.71, 11.971, 14.258], [3.046, 5.691, 7.603], [3.677, 10.561, 4.76], [9.319, 1.273, 13.492], [7.695, 0.661, 2.221], [9.345, 7.591, 12.82], [10.947, 12.669, 12.376]]}}, "run_times": ["melt and quench on a learned NEP in LAMMPS, and an anneal on PET-MAD-S 1.6, 6 runs (100 atoms): 1,308 to 1,628 s each on 4 vCPUs (AMD EPYC).", "r²SCAN+rVV10 relaxation in VASP, 6 runs (100 atoms): 267 to 1,390 s each on 16 vCPUs (AMD EPYC).", "r²SCAN response to a field in VASP, 4 runs (100 atoms): 1,048 to 2,773 s each on 16 vCPUs (AMD EPYC, Intel Xeon).", "r²SCAN+rVV10 force constants in VASP, 4 runs (100 atoms): 633 to 1,291 s each on 16 vCPUs (AMD EPYC).", "r²SCAN+rVV10 elastic constants in VASP, 6 runs (100 atoms): 1,061 to 2,348 s each on 16 vCPUs (AMD EPYC, Intel Xeon).", "HSE06 levels in VASP, 4 runs (100 atoms): 160 to 368 s each on 16 vCPUs (AMD EPYC, Intel Xeon).", "r²SCAN optical spectrum in VASP, 4 runs (100 atoms): 595 to 982 s each on 16 vCPUs (AMD EPYC, Intel Xeon)."]}